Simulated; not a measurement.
{"series": "Na between the atoms in different crystals, at a charge of +1, as a scatterer of heat", "what_changes": "the host, in order of its own conductivity", "about": "These values are gathered from the members' own records, and the series may have further members that aren't given here. A pair of members is compared in the methods that have both. The methods disagree on it if two put it in opposite orders, each by more than any stated margin, and it's otherwise too close to tell if one is within that margin. Signs are counted likewise. A percentage is null where the mean size is within the margin. Agreement between methods doesn't show that they're right.", "quantities": [{"quantity": "the thermal resistivity that 1e20 defects per cm³ add at 300 K, in m K/kW", "methods_and_checks": ["Each value is from VASP's force constants in that method, our T-matrix for one defect, and phono3py's Boltzmann equation, with our own sum over the three lowest branches. HSE06 and PBEsol take part of their force constants from r²SCAN, so the three aren't independent. Scattering by free carriers is left out, and for dopants that give them the measured added resistivity is typically four times r²SCAN's. For other impurities r²SCAN's is typically off by a factor of 1.6, either way. Both missed our pass mark of 1.5. Defects nearly always lower the conductivity, so the tally of signs says little here."], "members": [{"member": "In2O3", "r²SCAN": 7.1, "HSE06": 7.73, "PBEsol": 7.98}, {"member": "Al2O3", "r²SCAN": 4.02, "HSE06": 4.19, "PBEsol": 4.37}, {"member": "GaAs", "r²SCAN": 7.51, "HSE06": 7.17, "PBEsol": 7.66}, {"member": "ZnO", "r²SCAN": 10.2, "HSE06": 7.86, "PBEsol": 10.1}, {"member": "MgO", "r²SCAN": 14.5, "HSE06": 15.4, "PBEsol": 15.7}, {"member": "Ge", "r²SCAN": 5.14, "HSE06": 4.69, "PBEsol": 5.34}, {"member": "InP", "r²SCAN": 13.1, "HSE06": 12.1, "PBEsol": 14.3}, {"member": "ordered SiGe", "r²SCAN": 3.74, "HSE06": 3.65, "PBEsol": 4.29}, {"member": "Si", "r²SCAN": 3.02, "HSE06": 2.81, "PBEsol": 3.14}, {"member": "β-Si3N4", "note": "It's rough in every method, for a reason that its own record gives. Our conductivity of pure β-Si3N4 is 1.5 to 2 times the measured one.", "r²SCAN": 1.81, "HSE06": 1.74, "PBEsol": 2.05}, {"member": "GaN", "r²SCAN": 2.9, "HSE06": 2.74, "PBEsol": 3.07}, {"member": "AlN", "r²SCAN": 1.81, "HSE06": 1.84, "PBEsol": 2.13}, {"member": "4H-SiC", "r²SCAN": 1.17, "HSE06": 1.15, "PBEsol": 1.25}, {"member": "BP", "r²SCAN": 2.22, "HSE06": 2.12, "PBEsol": 2.27}, {"member": "3C-SiC", "r²SCAN": 1.88, "HSE06": 1.84, "PBEsol": 2.06}, {"member": "cubic BN", "r²SCAN": 2.29, "HSE06": 2.02, "PBEsol": 2.18}, {"member": "BAs", "r²SCAN": 5.35, "HSE06": 5.0, "PBEsol": 5.32}, {"member": "diamond", "r²SCAN": 1.53, "HSE06": 1.27, "PBEsol": 1.51}], "agreement": {"all methods": {"on_each_member's_sign": {"agree": 18, "disagree": 0}, "on_each_pair's_order": {"agree": 148, "disagree": 4, "too_close_to_tell": 1}}, "HSE06 against r²SCAN": {"on_each_member's_sign": {"agree": 18, "disagree": 0}, "on_each_pair's_order": {"agree": 149, "disagree": 2, "too_close_to_tell": 2}, "mean_difference": -0.221, "mean_absolute_difference_as_percent_of_the_mean_size": 8.3, "mean_absolute_difference_in_changes_between_members_as_percent_of_their_mean_size": 14.8}, "PBEsol against r²SCAN": {"on_each_member's_sign": {"agree": 18, "disagree": 0}, "on_each_pair's_order": {"agree": 148, "disagree": 4, "too_close_to_tell": 1}, "mean_difference": 0.302, "mean_absolute_difference_as_percent_of_the_mean_size": 6.7, "mean_absolute_difference_in_changes_between_members_as_percent_of_their_mean_size": 9.9}}}, {"quantity": "the fall in the conductivity, as a mean over directions, at 300 K with 1e20 defects per cm³, in per cent", "methods_and_checks": ["Each value is from VASP's force constants in that method, our T-matrix for one defect, and phono3py's Boltzmann equation, with our own sum over the three lowest branches. HSE06 and PBEsol take part of their force constants from r²SCAN, so the three aren't independent. Scattering by free carriers is left out, and for dopants that give them the measured added resistivity is typically four times r²SCAN's. For other impurities r²SCAN's is typically off by a factor of 1.6, either way. Both missed our pass mark of 1.5. Defects nearly always lower the conductivity, so the tally of signs says little here."], "members": [{"member": "In2O3", "r²SCAN": 8.4, "HSE06": 8.7, "PBEsol": 8.9}, {"member": "Al2O3", "r²SCAN": 13.5, "HSE06": 13.3, "PBEsol": 13.6}, {"member": "GaAs", "r²SCAN": 24.5, "HSE06": 25.2, "PBEsol": 22.1}, {"member": "ZnO", "r²SCAN": 31.7, "HSE06": 28.8, "PBEsol": 30.8}, {"member": "MgO", "r²SCAN": 42.2, "HSE06": 44.1, "PBEsol": 44.2}, {"member": "Ge", "r²SCAN": 22.9, "HSE06": 23.0, "PBEsol": 20.5}, {"member": "InP", "r²SCAN": 45.3, "HSE06": 45.8, "PBEsol": 42.9}, {"member": "ordered SiGe", "r²SCAN": 32.4, "HSE06": 32.8, "PBEsol": 31.5}, {"member": "Si", "r²SCAN": 32.4, "HSE06": 32.0, "PBEsol": 28.6}, {"member": "β-Si3N4", "note": "It's rough in every method, for a reason that its own record gives. Our conductivity of pure β-Si3N4 is 1.5 to 2 times the measured one.", "r²SCAN": 27.4, "HSE06": 26.5, "PBEsol": 25.3}, {"member": "GaN", "r²SCAN": 40.7, "HSE06": 39.1, "PBEsol": 40.4}, {"member": "AlN", "r²SCAN": 38.1, "HSE06": 38.1, "PBEsol": 39.6}, {"member": "4H-SiC", "r²SCAN": 32.6, "HSE06": 34.2, "PBEsol": 34.2}, {"member": "BP", "r²SCAN": 50.1, "HSE06": 52.0, "PBEsol": 51.9}, {"member": "3C-SiC", "r²SCAN": 47.3, "HSE06": 48.8, "PBEsol": 48.9}, {"member": "cubic BN", "r²SCAN": 64.4, "HSE06": 64.0, "PBEsol": 64.8}, {"member": "BAs", "r²SCAN": 88.5, "HSE06": 89.0, "PBEsol": 86.9}, {"member": "diamond", "r²SCAN": 77.5, "HSE06": 76.1, "PBEsol": 77.0}], "agreement": {"margin": 1.0, "all methods": {"on_each_member's_sign": {"agree": 18, "disagree": 0}, "on_each_pair's_order": {"agree": 145, "disagree": 2, "too_close_to_tell": 6}}, "HSE06 against r²SCAN": {"on_each_member's_sign": {"agree": 18, "disagree": 0}, "on_each_pair's_order": {"agree": 146, "disagree": 0, "too_close_to_tell": 7}, "mean_difference": 0.0889, "mean_absolute_difference_as_percent_of_the_mean_size": 2.4, "mean_absolute_difference_in_changes_between_members_as_percent_of_their_mean_size": 6.3}, "PBEsol against r²SCAN": {"on_each_member's_sign": {"agree": 18, "disagree": 0}, "on_each_pair's_order": {"agree": 145, "disagree": 1, "too_close_to_tell": 7}, "mean_difference": -0.433, "mean_absolute_difference_as_percent_of_the_mean_size": 3.7, "mean_absolute_difference_in_changes_between_members_as_percent_of_their_mean_size": 9.0}}}]}